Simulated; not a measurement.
{"formula": "Ta4V2Si5", "space_group": "Ibam", "property": "plasma frequency and Fermi velocity", "method": {"name": "r²SCAN", "program": "The DFT code and BoltzTraP2 26.3.1", "known_error": "In our tests on 28 metals, its plasma frequencies missed the measured ones by 13% in the median and were mostly too high, most of all in the magnets Fe and FeSn, at 1.7 and 2.6 times the measured."}, "notes": ["BoltzTraP2 interpolated the bands from 2002 irreducible k-points. The sums over the Fermi surface are at 300 K, without spin–orbit coupling. The plasma frequency is Drude's, unscreened. All electrons are taken to have one mean free path λ, which isn't calculated. Correlations that make electrons heavier are left out."], "values": {"plasma_frequency_eV": 2.82, "rms_fermi_velocity_1e5_m_per_s": 2.81, "resistivity_times_mean_free_path_1e-16_ohm_m2": 19.1, "lowest_plasma_frequency_eV": 2.21, "highest_plasma_frequency_eV": 3.28, "resistivity_times_mean_free_path_along_best_axis_1e-16_ohm_m2": 14.8, "resistivity_times_mean_free_path_along_worst_axis_1e-16_ohm_m2": 28.1}, "structure": {"cell": {"a": 7.825, "b": 16.351, "c": 4.96}, "sites": [["Ta", "8j", 0.1123, 0.1436, 0], ["Ta", "8j", 0.246, 0.4355, 0], ["V", "8g", 0, 0.3088, 0.25], ["Si", "4a", 0, 0, 0.25], ["Si", "8j", 0.0836, 0.5671, 0], ["Si", "8j", 0.2059, 0.7823, 0]], "relaxed_in": "r²SCAN", "starting_structure": "a calculated one from the Alexandria database"}, "ground_state": {"method": "r²SCAN", "program": "dft", "energy_above_hull_meV_per_atom": 12, "magnetic_order": "none"}, "notes_on_the_results": {"notes": ["The plasma frequency is 3.28 eV along c, 2.87 along a and 2.21 along b, with a root mean square of 2.82. On their own k-mesh, these sums have 0.56 states per eV and atom at the Fermi level.", "The resistivity times λ is 14.8 × 10⁻¹⁶ Ω m² along c, 18.6 along a and 28.1 along b, with a harmonic mean of 19.1."]}, "run_times": {"this_property": ["r²SCAN single point with band energies, 10 runs (22 atoms, 135 k-points): from 15 s (bands at 51 k-points) to 70 s (bands at 1,001 k-points) on 16 vCPUs (AMD EPYC), summing to 7.5 min.", "BoltzTraP2, band interpolation and Boltzmann transport, 5 runs (22 atoms): from 3 s (9 bands, 51 irreducible k-points) to 21 s (10 bands, 2,002 irreducible k-points) on 4 vCPUs (Intel Xeon), summing to 35 s.", "Together these used 2.0 vCPU-hours."]}}